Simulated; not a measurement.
{"formula": "MgCd2TeO6", "space_group": "P2_1/c", "property": "relaxed structure and formation energy", "method": {"name": "r²SCAN", "program": "dft", "known_error": "On oxides and halides in our tests, it missed measured formation enthalpies by 0.07 eV per atom and volumes by 1% on average. Its competing phases and elements may have used any of our builds. Put on one zero, their energies agreed within 0.13 meV per atom in nine of ten, but about one magnetic run in fifty ended in another state."}, "notes": ["A learned potential took the relaxation's first steps, and DFT finished it. No distortion of lower symmetry was looked for, except any that an order of spins or orbitals brings, so the crystal may be unstable against one.", "The values with spin–orbit coupling rest on a further run, with no atom moved. All the others leave it out.", "The hull is built from a list of measured and predicted phases of these elements, in the same method. Most of those were relaxed by a learned potential and then loosely by DFT, which in a few left the potential's cell as it was.", "A label such as O1 counts that element's sites, in the structure's order.", "The formation energy is relative to hcp Mg, hcp Cd, trigonal Te and O₂ molecules.", "Our list of phases has no other structure of this formula, so none was compared.", "The gap of an oxide of Zn, Cd, In or tetravalent Sn in r²SCAN is often half the real one."], "values": {"formation_energy_eV_per_atom": -1.66, "energy_above_hull_meV_per_atom": 0, "cohesive_energy_eV_per_atom": 3.98, "band_gap_eV": 2.33, "gap_is_direct": true, "least_direct_gap_eV": 2.33, "density_g_per_cm3": 6.84, "volume_Å3_per_atom": 11.48, "magnetic_order": "none", "formation_energy_with_spin_orbit_eV_per_atom": -1.651, "band_gap_with_spin_orbit_eV": 2.33, "least_direct_gap_with_spin_orbit_eV": 2.33, "dimensions_of_bonding": 3, "is_polar": false, "nearest_neighbours_Å": {"Te–O": 1.93, "Mg–O": 2.07, "Cd–O": 2.25}, "neighbours": {"Mg": "6 O (2 at 2.07, 2 at 2.10 and 2 at 2.13 Å) [MgO₆ octahedron, angles 87 to 93°]", "Cd": "8 O at 2.25 to 2.82 Å [2 more O at 3.22 to 3.29 Å]", "Te": "6 O (4 at 1.93 and 2 at 1.94 Å) [TeO₆ octahedron]", "O1": "1 Te at 1.93 Å, 1 Mg at 2.07 Å and 3 Cd (1 at 2.28, 1 at 2.59 and 1 at 2.73 Å)", "O2": "1 Te at 1.93 Å, 1 Mg at 2.10 Å and 3 Cd (1 at 2.27, 1 at 2.55 and 1 at 2.82 Å)", "O3": "1 Te at 1.94 Å, 1 Mg at 2.13 Å and 2 Cd at 2.25 and 2.36 Å"}, "shortest_distances_of_other_pairs_Å": {"Mg–Cd": 3.16, "Cd–Cd": 3.75}, "lowest_mixture_of_other_formulas": [{"formula": "Cd3TeO6", "space_group": "R-3", "share_of_atoms": 0.667, "formation_energy_eV_per_atom": -1.315, "structure_is_from": "OQMD"}, {"formula": "Mg3TeO6", "space_group": "R-3", "share_of_atoms": 0.333, "formation_energy_eV_per_atom": -2.336, "structure_is_from": "the Materials Project"}], "energy_above_that_mixture_meV_per_atom": -4}, "structure": {"cell": {"a": 5.383, "b": 5.5, "c": 9.427, "beta": 124.62}, "sites": [["Mg", "2a", 0, 0, 0], ["Cd", "4e", 0.2347, 0.0443, 0.7473], ["Te", "2d", 0.5, 0, 0.5], ["O", "4e", 0.1609, 0.1948, 0.4492], ["O", "4e", 0.2524, 0.7137, 0.4402], ["O", "4e", 0.367, 0.0424, 0.2624]], "relaxed_in": "r²SCAN", "before_relaxation": {"source": "a calculated one from the Alexandria database", "space_group": "P2_1/c", "cell": {"a": 5.458, "b": 5.572, "c": 9.579, "beta": 124.58}, "sites": [["Mg", "2a", 0, 0, 0], ["Cd", "4e", 0.2345, 0.0432, 0.747], ["Te", "2d", 0.5, 0, 0.5], ["O", "4e", 0.1613, 0.196, 0.4489], ["O", "4e", 0.2502, 0.7143, 0.4391], ["O", "4e", 0.3682, 0.044, 0.2628]]}}, "notes_on_the_results": {"notes": ["Through its 6 O, Mg shares faces with 2 Cd, edges with 4 Cd, and corners with 2 Cd and 6 Te. Through its 8 O, Cd shares faces with 1 Mg and 1 Te, edges with 2 Mg, 4 Cd and 2 Te, and corners with 1 Mg, 6 Cd and 1 Te. Through its 6 O, Te shares faces with 2 Cd, edges with 4 Cd, and corners with 6 Mg and 2 Cd.", "The relaxed crystal is itself among the listed phases, one from Alexandria.", "No moments survive from a start with parallel spins.", "The band gap is direct, at Γ."]}, "run_times": {"relaxation_and_ground_state": ["The learned potential PET-MAD, first guess at the structure, which DFT may not use (20 atoms): 13 s on 4 vCPUs (AMD EPYC).", "r²SCAN single point, 2 runs (20 atoms): 13 s (24 k-points) and 25 s (36 k-points, spin-polarised) on 4 vCPUs (Intel Xeon).", "r²SCAN single point (20 atoms, 180 k-points): 13 s on 16 vCPUs (Intel Xeon).", "r²SCAN relaxation (20 atoms, 36 k-points, 6 steps): 9 s on 16 vCPUs (Intel Xeon).", "r²SCAN single point with band energies (20 atoms, 36 k-points, bands at 96 k-points): 12 s on 16 vCPUs (Intel Xeon).", "r²SCAN single point with band energies (20 atoms, 36 k-points, bands at 5 k-points): 18 s on 4 vCPUs (Intel Xeon).", "r²SCAN+SOC single point with band energies (20 atoms, 24 k-points, bands at 12 k-points): 19 s on 16 vCPUs (Intel Xeon).", "Together these used 19 vCPU-minutes."]}}